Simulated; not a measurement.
{"formula": "Sc6SnAs2S3", "space_group": "C2/m", "property": "electric field gradients and quadrupole couplings", "method": {"name": "r²SCAN", "program": "dft", "known_error": "In our tests on 74 crystals, 83 quadrupole couplings of various elements lay typically 10% from the measured ones, and within 25% four times in five, though small ones can be far off."}, "notes": ["The gradients are for atoms at rest. Vzz is the tensor's principal value of largest size. A coupling is the size of eQVzz/h, for the isotope's tabulated quadrupole moment Q (Stone, IAEA, INDC(NDS)-0833, 2021). A site's number counts its element's sites in the structure's order.", "Spin–orbit coupling is left out, which can move the gradients at and beside Sn. In our tests it moved some heavy elements' by next to nothing, and Bi's in Bi₂Se₃ by over half."], "caution": "Some of these results are doubtful; see the notes after them.", "structure": {"cell": {"a": 16.765, "b": 3.802, "c": 7.722, "beta": 103.6}, "sites": [["Sc", "4i", 0.1692, 0, 0.5825], ["Sc", "4i", 0.1726, 0, 0.0865], ["Sc", "4i", 0.499, 0, 0.2677], ["Sn", "2a", 0, 0, 0], ["As", "4i", 0.3335, 0, 0.6667], ["S", "2c", 0, 0, 0.5], ["S", "4i", 0.333, 0, 0.1693]], "relaxed_in": "r²SCAN", "starting_structure": "a calculated one from the Alexandria database"}, "values": {"sites": {"Sc1": {"Vzz_1e21_V_per_m2": 0.23, "asymmetry": 0.34, "isotope": "45Sc", "quadrupole_coupling_size_MHz": 1.21, "highest_NQR_line_MHz": 0.256}, "Sc2": {"Vzz_1e21_V_per_m2": -1.58, "asymmetry": 0.11, "isotope": "45Sc", "quadrupole_coupling_size_MHz": 8.42, "highest_NQR_line_MHz": 1.8}, "Sc3": {"Vzz_1e21_V_per_m2": 1.62, "asymmetry": 0.06, "isotope": "45Sc", "quadrupole_coupling_size_MHz": 8.61, "highest_NQR_line_MHz": 1.84}, "Sn": {"Vzz_1e21_V_per_m2": 8.33, "asymmetry": 0.48}, "As": {"Vzz_1e21_V_per_m2": 0.75, "asymmetry": 0.63, "Vzz_axis": "at 69° to its shortest bond (to Sc)", "isotope": "75As", "quadrupole_coupling_size_MHz": 5.62, "highest_NQR_line_MHz": 2.99}, "S1": {"Vzz_1e21_V_per_m2": -1.99, "asymmetry": 0.39, "isotope": "33S", "quadrupole_coupling_size_MHz": 3.34, "highest_NQR_line_MHz": 1.71}, "S2": {"Vzz_1e21_V_per_m2": -1.29, "asymmetry": 0.26, "isotope": "33S", "quadrupole_coupling_size_MHz": 2.17, "highest_NQR_line_MHz": 1.1}}}, "ground_state": {"method": "r²SCAN", "program": "dft", "energy_above_hull_meV_per_atom": 63, "magnetic_order": "none"}, "notes_on_the_results": {"notes": ["At As, a coarser mesh of k-points changes the gradient by 7%.", "By Löwdin's projections, As's p orbital along the axis of Vzz holds 1.40 electrons, and the two across it 1.38 each on average. These counts move charge from anions to cations, so they compare only between sites with like neighbours, and to about 0.03 electron. In our tests an imbalance of under 0.2 electron followed the gradient poorly.", "At Sc1, Sc2, Sc3, Sn, S1 and S2, a coarser mesh of k-points may change the gradient by up to a quarter, or by 0.04 × 10²¹ V/m² where it is small."]}, "run_times": {"this_property": ["r²SCAN single point with electric field gradients, 2 runs (12 atoms): 16 s (450 k-points) and 33 s (972 k-points) on 16 vCPUs (AMD EPYC).", "r²SCAN single point (12 atoms, 450 k-points): 23 s on 16 vCPUs (AMD EPYC).", "Together these used 19 vCPU-minutes."]}}